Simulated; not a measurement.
{"formula": "C3H3F3NNaO3S", "space_group": "Pnma", "property": "orbital make-up of the electronic states", "method": {"name": "r²SCAN+rVV10, with Löwdin's projections of the states", "program": "our DFT code", "known_error": "In our tests on 61 crystals, our DFT code and VASP agreed within 0.05 eV on a centre and 1 point on a share nine times in ten, but another choice of orbitals often changes a share by 10 to 60% of itself, and typically moves a centre by 0.1 eV, or by 0.3 for an early metal's d and 0.7 for a metal's p."}, "notes": ["Our DFT code projects the states on free atoms' orbitals, made orthogonal by Löwdin's method, and our own script averages over energy, so counts and shares are approximate.", "A shell's centre is the mean energy of the middle 80% of its filled states, over all its element's atoms, and its marks are the means around their 10% and 90% points. Its count includes its share of the bonds, so a formally empty shell has one too.", "What a shell has below the lowest energy that is counted, as in the 2s bands of N, O and F, is left out, so its count can be short.", "Energies are from the valence-band top, and states are counted down to −12 eV. A shell may have gaps between its marks, so its centre is a mean and needn't be a level. Weight in a distant band can pull a mark far out, and the centre too.", "The shares of the highest filled and the lowest empty state are means over any states that are degenerate with them. Those within 0.3 eV can differ, since a flatter band nearby can outweigh that state.", "The rest of the states lies in shells that aren't named, such as most elements' outer s, or in no orbital, as between the atoms. Most metals' empty p shells aren't projected on, so their neighbours' counts and shares take in part of that weight.", "The remaining notes are on the crystal's structure and ground state.", "The gap in r²SCAN+rVV10 is typically 20 to 30% too narrow, by our tests."], "structure": {"cell": {"a": 19.853, "b": 7.503, "c": 4.81}, "sites": [["Na", "4a", 0, 0, 0], ["C", "4c", 0.1157, 0.25, 0.3592], ["C", "4c", 0.1674, 0.25, 0.5695], ["C", "4c", 0.3328, 0.25, 0.8653], ["O", "4c", 0.4606, 0.25, 0.7554], ["O", "8d", 0.0776, 0.5866, 0.6653], ["N", "4c", 0.0749, 0.25, 0.1881], ["H", "4c", 0.2166, 0.25, 0.4703], ["H", "8d", 0.1617, 0.1314, 0.6983], ["S", "4c", 0.4195, 0.25, 0.0056], ["F", "4c", 0.2873, 0.25, 0.0716], ["F", "8d", 0.1781, 0.6055, 0.2084]], "relaxed_in": "r²SCAN+rVV10", "starting_structure": "a measured one from the Crystallography Open Database"}, "values": {"filled_shells": {"C 2p": {"electrons_per_atom": 2.3, "centre_eV": -4.68, "lower_mark_eV": -8.9, "upper_mark_eV": -1.5}, "O 2p": {"electrons_per_atom": 4.9, "centre_eV": -2.51, "lower_mark_eV": -6.0, "upper_mark_eV": -0.4}, "N 2p": {"electrons_per_atom": 3.6, "centre_eV": -2.2, "lower_mark_eV": -3.7, "upper_mark_eV": -1.5}, "H 1s": {"electrons_per_atom": 0.6, "centre_eV": -4.46, "lower_mark_eV": -6.2, "upper_mark_eV": -1.7}, "S 3p": {"electrons_per_atom": 1.4, "centre_eV": -5.71, "lower_mark_eV": -9.3, "upper_mark_eV": -4.0}, "F 2p": {"electrons_per_atom": 5.1, "centre_eV": -5.49, "lower_mark_eV": -8.9, "upper_mark_eV": -3.6}}, "shares_within_0.3_eV_of_the_valence_band_top_percent": {"O 2p": 98, "N 2p": 1, "the rest": 1}, "shares_within_0.3_eV_of_the_conduction_band_bottom_percent": {"C 2p": 42, "N 2p": 32, "H 1s": 13, "O 2p": 1, "S 3p": 1, "the rest": 11}, "shares_of_the_highest_filled_state_percent": {"O 2p": 98, "N 2p": 1, "the rest": 1}, "shares_of_the_lowest_empty_state_percent": {"C 2p": 35, "N 2p": 27, "H 1s": 14, "S 3p": 2, "O 2p": 2, "the rest": 19}}, "ground_state": {"method": "r²SCAN+rVV10", "program": "our DFT code", "energy_above_hull_meV_per_atom": 282, "magnetic_order": "none"}, "notes_on_the_results": {"notes": ["The remaining notes are on the crystal's structure and ground state.", "Its volume ends 5% smaller than in the measured structure from which it began. The calculation leaves out thermal and zero-point expansion."]}, "run_times": {"this_property": ["Our DFT code, r²SCAN+rVV10 single point with density of states (60 atoms, 60 k-points, 288-point k-mesh for the density of states): 2.0 min on 16 vCPUs (Intel Xeon)."]}}